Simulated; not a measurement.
{"formula": "U2ReSi3", "space_group": "P6_3/mmc", "property": "electric field gradients and quadrupole couplings", "method": {"name": "r²SCAN", "program": "dft", "known_error": "In our tests on 74 crystals, none a known magnet or with a U, 83 quadrupole couplings lay typically 10% from the measured ones, but small ones can be far off, and in four salts with nearly degenerate d orbitals Fe's Mössbauer splittings were mostly 1.6 to 3 times too large."}, "notes": ["The gradients are for atoms at rest. Vzz is the tensor's principal value of largest size. A coupling is the size of eQVzz/h, for the isotope's tabulated quadrupole moment Q (Stone, IAEA, INDC(NDS)-0833, 2021). The gradients are calculated with harder PAW data than usual, which can change the gradients at elements other than Re by about a tenth.", "Spin–orbit coupling is left out, which can move the gradients at and beside U and Re. In our tests it moved some heavy elements' by next to nothing, and Bi's in Bi₂Se₃ by over half.", "The gradients are those of the magnetic state, whose order, uneven filling of the orbitals or slight distortion can give a site a gradient or an asymmetry that the structure's symmetry forbids. Where it makes a site's atoms differ, the largest is given. An NQR line leaves out the hyperfine field of that order, which would split it.", "The remaining notes are on the crystal's structure and ground state.", "A partly filled 5f shell has several states in r²SCAN, and a calculation can end in one that is up to 0.1 eV per atom above the lowest, with another gap and another ranking of the magnetic orders. In our tests, r²SCAN's volumes for metals with moments on uranium ran from 4% too small to 7% too large.", "DFT can miss strong correlation in the 5f bands of uranium, so the real states at the Fermi level may be quite different.", "r²SCAN can give a metal moments that are too large, or that the real one lacks, and can choose the wrong order."], "caution": "Some of these results are doubtful; see the notes after them.", "structure": {"cell": {"a": 5.366, "c": 8.05}, "sites": [["U", "4f", "1/3", "2/3", 0.0927], ["Re", "2a", 0, 0, 0], ["Si", "6h", 0.8315, 0.663, 0.25]], "relaxed_in": "r²SCAN", "starting_structure": "a calculated one from the Alexandria database"}, "values": {"sites": {"U": {"Vzz_1e21_V_per_m2": null}, "Re": {"Vzz_1e21_V_per_m2": -5.56, "asymmetry": 0.0, "Vzz_axis": "along c", "isotope": "187Re", "quadrupole_coupling_size_MHz": 261, "highest_NQR_line_MHz": 78.3}, "Si": {"Vzz_1e21_V_per_m2": -4.42, "asymmetry": 0.71}}}, "ground_state": {"method": "r²SCAN", "program": "dft", "energy_above_hull_meV_per_atom": 33, "magnetic_order": "ferromagnetic"}, "notes_on_the_results": {"notes": ["In 10²¹ V/m², Vzz comes out as +58.0 (asymmetry 0.00) at U. That isn't given as a value, since the f shell may be partly filled, and this calculation can't be relied on for which of its orbitals are filled.", "By Löwdin's projections, Re's d orbitals hold 6.16 electrons, and dxy + dx²−y² − (dxz + dyz)/2 − dz² is −0.09, with z along the axis of Vzz. These counts move charge from anions to cations, so they compare only between sites with like neighbours, and to about 0.03 electron. A positive imbalance makes Vzz more positive, but uneven p orbitals, which aren't counted, often outweigh it.", "At Si, a coarser mesh of k-points may change the gradient by up to a quarter, or by 0.04 × 10²¹ V/m² where it is small.", "The remaining notes are on the crystal's structure and ground state.", "The ground state's moments on uranium are the spins alone, without the orbital moments that spin–orbit coupling brings. The real moments on uranium, and their order, may be quite different, and in many such metals they vanish.", "Spin–orbit coupling takes the ground state's density of states at the Fermi level from 1.05 to 1.27 per eV per atom. So large a change may come from a sharp peak, and is then unreliable."]}, "run_times": {"this_property": ["r²SCAN single point with electric field gradients, 2 runs (12 atoms, spin-polarised, 800 eV cutoff): 2.4 min (486 k-points) and 3.3 min (1,152 k-points) on 16 vCPUs (Intel Xeon).", "r²SCAN single point (12 atoms, 864 k-points, spin-polarised): 90 s on 16 vCPUs (Intel Xeon).", "Together these used 1.9 vCPU-hours."]}}